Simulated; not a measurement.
{"fragment": "Hf(HN(CH3)2)(N(CH3)2)CpN", "formula": "HfC9H18N3", "abbreviations": {"Cp": "cyclopentadienyl, C5H5"}, "face": "HfN(100)", "about": "Part of a network of reactions for the thermal atomic layer deposition of HfN on itself. The slab was cut from the crystal at rev-vdW-DF2's lattice (a = 4.529 Å), and is 6.9 Å thick, with its lowest 50% of atoms held and Hf and N outermost. In rev-vdW-DF2 it had the lowest surface energy of 6 endings with the film's own formula, of 6 low-index faces that aren't polar, each in its smallest cell. In rev-vdW-DF2's tests of this slab with Cl, CO and an adatom, a finer k-mesh than the energies' moved an energy of adsorption by up to 0.02 eV (1.1%), a wider cell (where the site was the same) by 0.01 eV (0.6%), and more held layers by 0.07 eV (3.0%), where the percentages are of those energies' mean size. Its low work function can bring the program's warning of density in the vacuum, but 7.5 Å more vacuum moved the energies of NH₃, NH₂ and Br by at most 0.001 eV (0.1% of their binding). Vibrations are taken on a rigid slab, so by the reduced mass the stretch of a bond to one of its N, other than H's, can be a quarter or more too low.", "method": "Plane-wave PAW DFT. rev-vdW-DF2 made the structures and vibrations, from starts that learned potentials proposed, and r²SCAN+rVV10, optB88-vdW and RPBE are single points on those structures. optB88-vdW is close kin to rev-vdW-DF2, so their agreement shows little, and RPBE has no dispersion, so it binds large fragments too weakly. A star marks what is adsorbed. Each fragment is alone in its cell on a clean face, where a film that grows is crowded and rough. Energies are electronic, with no zero-point energy unless they say so. The slab is Hf60N60, with its lowest 60 atoms held, in a cell of 1.54 nm² by 27.5 Å, with a dipole correction. Its k-mesh is 2×2 shifted for structures and 3×3 shifted for energies, which are extrapolated from a Gaussian smearing of 0.2 eV. Each energy had a search for lower electronic states. rev-vdW-DF2's also tested for a magnet, and the other methods have spin only where it found one. Free molecules and solids were relaxed in rev-vdW-DF2 too, in cells and meshes of their own, and each method has one cutoff for them and the slab. Atoms count as bonded within 1.22 times the sum of their covalent radii plus 0.1 Å, and hollows of different stacking aren't told apart. Wavenumbers are with the slab held still, so by the reduced mass the stretch of a bond to one of its atoms is too low, by up to about half where that atom is much the lighter.", "search": "The learned potential PET-MAD relaxed 112 starts, which were made by docking it at random sites. It then tried 96 changes to the lowest. Another learned potential relaxed 144 more starts. DFT relaxed 4 of the proposed structures.", "known_errors": ["Against 9 binding energies of H, O and small molecules on Ru, Rh and Ir, derived from measurements, the mean absolute error was 0.33 eV (29% of the mean size) in rev-vdW-DF2, 0.49 (43%) in r²SCAN+rVV10, 0.33 (29%) in optB88-vdW and 0.29 (25%) in RPBE. In rev-vdW-DF2, all of them were too strong. RPBE's error is mostly that of NH₃ and two alkanes, which it binds too weakly or not at all. In rev-vdW-DF2, 7 differences between them of over 0.2 eV (0.61 on average) were 25% off, and 100% had the right sign. So rev-vdW-DF2 missed our pass mark (0.2 eV and 25%, with differences under 50% off and 85% right in sign). Trends between faces are barely tested. No measured case had a halogen, a precursor or a large ligand, or was on Mo or a compound.", "In all 26 whole reactions that were checked against tabulated enthalpies (of metal halides, carbonyls and RuO₄), all four methods put the way from the gaseous precursor to the film too far uphill, by a mean 1.6 to 1.9 eV a molecule (47% to 57% of the mean size). Their spread doesn't show this error, and how it's shared among the steps is unknown.", "A random 75 early fragments were searched again, about three times as hard and from another seed. In rev-vdW-DF2 that found a state over 0.1 eV lower (3% of a mean formation energy) in 6 of them, by at most 0.8 eV. The larger ones among them had had about 50 to 65 starts on PET-MAD, where later ones have 112."], "first_starts_that_became_something_else_on_PET-MAD": {"Hf(cyclo[CH(N)CHCHCHCH])(HN(CH3)2)(N(CH3)2)*": 7, "Hf(N(CH3)2)CpN* + HN(CH3)2*": 5, "Hf(cyclo[CCHCHCHCH])(HN(CH3)2)(N(CH3)2)(NH)*": 1, "Hf(CH3N(CH3)N)(HN(CH3)2)(Cp)*": 1}, "formation_energy_eV": {"reaction": "Hf(solid) + 9 CH4(g) + 3 NH3(g) → Hf(HN(CH3)2)(N(CH3)2)CpN* + 13.5 H2(g)", "rev-vdW-DF2": 4.62, "r²SCAN+rVV10": 4.64, "optB88-vdW": 4.0, "RPBE": 9.03, "range": "5.03 eV, 90% of their mean size (0.64 eV without RPBE)", "signs": "agree"}, "in_rev-vdW-DF2": {"bonded": "Hf to 4 Hf and 1 N; N to 1 Hf (×2); C to 1 Hf (×2); C to 2 Hf (×3)", "bonds_to_the_slab_Å": {"Hf1–N(s)": [2.23], "Hf1–Hf(s)": [3.02, 3.22, 3.24, 3.33], "N16–Hf(s)": [2.36], "C21–Hf(s)": [2.45], "C23–Hf(s)": [2.4, 2.62], "C25–Hf(s)": [2.48, 2.5], "C27–Hf(s)": [2.36, 2.69], "C29–Hf(s)": [2.41], "N31–Hf(s)": [1.98]}, "own_bonds_Å": {"Hf1–N6": 2.44, "C2–N6": 1.48, "N6–C8": 1.48, "Hf1–N16": 2.24, "C12–N16": 1.46, "N16–C17": 1.47, "Hf1–C21": 2.31, "C21–C23": 1.51, "C23–C25": 1.5, "C25–C27": 1.5, "Hf1–C29": 2.44, "C21–C29": 1.57, "C27–C29": 1.51, "Hf1–N31": 1.91}, "bader_charge_e": -2.19, "bader_charges_e": {"Hf1": 2.1, "C2": 0.31, "N6": -1.02, "C8": 0.29, "C12": 0.31, "N16": -1.21, "C17": 0.29, "C21": -0.52, "C23": -0.33, "C25": -0.35, "C27": -0.33, "C29": -0.49, "N31": -1.47}, "work_function_eV": {"clean": 2.87, "with_it": 2.22}, "d_band_centre_of_the_bonded_atoms_when_clean_eV": 1.44, "largest_move_of_a_slab_atom_Å": 0.34, "wavenumbers_cm-1": "51 68 75 89 95 111 130 166 179 181 191 202 216 238 243 246 247 254 274 288 298 303 346 347 373 393 420 434 474 518 621 677 703 708 727 742 772 806 868 877 885 896 906 926 966 998 1021 1027 1028 1048 1066 1102 1103 1108 1131 1179 1190 1202 1203 1233 1236 1251 1368 1380 1393 1395 1405 1414 1419 1438 1442 1447 1454 1456 1463 2763 2788 2798 2815 2847 2872 2911 2914 2919 2932 2948 2992 2994 2998 3016 3033 3041 3332", "poses_and_their_eV_above_it_on_the_structures_mesh": [["Hf to 4 Hf and 1 N; N to 1 Hf (×2); C to 1 Hf (×2); C to 2 Hf (×3)", 0.0], ["Hf to 4 Hf and 1 N; N to 1 Hf (×2); C to 1 Hf", 0.62]], "structure_Å": "Hf1 0.00 0.00 2.25; C2 -0.84 0.59 5.54; H3 -1.77 0.01 5.44; H4 -0.54 0.60 6.60; H5 -1.04 1.62 5.22; N6 0.19 -0.02 4.68; H7 1.04 0.56 4.73; C8 0.57 -1.37 5.18; H9 0.90 -1.32 6.24; H10 1.35 -1.77 4.54; H11 -0.31 -2.03 5.12; C12 0.20 3.15 2.87; H13 -0.85 3.13 2.54; H14 0.64 4.13 2.56; H15 0.22 3.16 3.98; N16 0.96 2.03 2.32; C17 2.31 2.06 2.88; H18 2.30 2.05 4.00; H19 2.84 3.01 2.61; H20 2.89 1.20 2.54; C21 -1.99 -1.18 2.38; H22 -1.55 -1.52 3.35; C23 -3.23 -1.98 2.06; H24 -3.33 -2.91 2.64; C25 -4.41 -1.06 2.01; H26 -5.29 -1.32 2.62; C27 -3.90 0.34 2.05; H28 -4.48 1.09 2.62; C29 -2.41 0.33 2.35; H30 -2.20 0.89 3.28; N31 1.56 -1.10 2.14; Hf(s) -2.25 1.19 0.11; Hf(s) 1.02 2.02 -0.04; Hf(s) -1.45 -1.98 0.13; Hf(s) 1.84 -1.22 0.19; N(s) -0.17 0.02 0.02; Hf(s) -4.41 -2.62 0.07; Hf(s) -5.16 0.32 0.06"}, "doubts": ["Some of these results are doubtful; see the notes after them."], "notes_on_the_results": {"doubts": ["In DFT 1 of its 4 starts didn't stay whole, and the lowest of those became Hf(N(CH3)2)CpN* + HN(CH3)2*, so this minimum may be a high and short-lived one, whose energy is no guide to how strongly the face binds it."]}, "run_times": ["a search for a fragment's poses with the learned potential PET-MAD (151 atoms): 1,547 s on 16 vCPUs (AMD EPYC).", "relaxations with a learned potential, and not DFT (151 atoms): 47 s on one shared H100.", "rev-vdW-DF2 relaxation of a slab, 5 runs (120 to 151 atoms): 125 to 2,501 s each on 16 vCPUs (AMD EPYC).", "a run of the DFT code that needed more memory, 2 runs (120 to 151 atoms): 214 to 345 s each on 16 vCPUs (AMD EPYC).", "rev-vdW-DF2 single point on a slab, with a search for lower electronic states, 2 runs (120 to 151 atoms): 499 to 1,102 s each on 32 vCPUs (AMD EPYC, Intel Xeon).", "r²SCAN+rVV10 single point on a slab, with a search for lower electronic states, 2 runs (120 to 151 atoms): 728 to 994 s each on 16 vCPUs (AMD EPYC, Intel Xeon).", "optB88-vdW single point on a slab, with a search for lower electronic states, 2 runs (120 to 151 atoms): 226 to 323 s each on 16 vCPUs (AMD EPYC, Intel Xeon).", "RPBE single point on a slab, with a search for lower electronic states, 2 runs (120 to 151 atoms): 226 to 256 s each on 16 vCPUs (Intel Xeon).", "rev-vdW-DF2 single point on a slab, with a search for lower electronic states (120 atoms): 122 s on 16 vCPUs (AMD EPYC).", "rev-vdW-DF2 force constants of an adsorbate by finite differences in the DFT code, 6 runs (151 atoms): 1,471 to 4,117 s each on 16 vCPUs (AMD EPYC, Intel Xeon)."]}